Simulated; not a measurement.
{"formula": "Sr2PdSi2", "space_group": "C2/m", "property": "optical response and colour of a metal", "method": {"name": "r²SCAN", "program": "dft", "known_error": "In our tests on 21 metals, its reflectance near 633 nm missed the measured one by 4 percentage points in the median, but by 19 to 28 in copper, TiN and AuAl₂, and in an earlier test by 38 in VN."}, "notes": ["The spectrum is that of independent particles, without local fields or spin–orbit coupling. The free electrons' damping isn't calculated, but taken as 0.1 eV. The transitions between bands are smeared by 0.1 eV, and their lifetimes, which would smooth peaks and dips, are left out.", "A reflectance is a flat surface's at normal incidence, and the colour is that of its mirror reflection in daylight. They and ε are means over polarisations. The film is free-standing and has that mean ε, and the sunlight is AM1.5G. The sphere is far smaller than the wavelength, and a value for a range is a mean over photon energy.", "The lowest plasmon is taken as the first energy at which ε₁ rises through zero with an ε₂ under 2, or under 5 if that zero is sharp. The strongest peak of energy loss can lie far higher. Over 8 eV ε₁ often grazes zero, so the plasmon can be many eV wide, and another zero could have counted. Its energy hasn't been tested against measurement."], "caution": "The crystal's structure or ground state is in some doubt; see the notes after the results.", "values": {"unscreened_plasma_energy_of_free_electrons_eV": 2.68, "least_unscreened_plasma_energy_over_polarisations_eV": 1.06, "polarisation_of_plasmon_and_onset": "in the direction in which the crystal conducts best", "lowest_plasmon_eV": 12.56, "interband_onset_eV": null, "reflectance_percent": {"450 nm": 39, "550 nm": 44, "633 nm": 44, "650 nm": 45}, "permittivity_at_633_nm": {"ε1": 1.5, "ε2": 11}, "interband_ε2": {"0.5 eV": 55, "0.75 eV": 15, "1 eV": 14, "1.25 eV": 13, "1.5 eV": 14, "2 eV": 11, "3 eV": 8.3, "5 eV": 5.8}, "colour_CIELAB": {"L*": 72, "a*": -2, "b*": 5, "C*": 6}, "sunlight_absorbed_by_an_opaque_piece_percent": 51, "daylight_through_a_10_nm_film_percent": 39, "width_of_hyperbolic_range_eV": 0.38, "absorption_of_a_small_sphere_in_water_um2_per_um3": {"400 to 700 nm": 23, "700 to 1350 nm": 7.9}, "mean_interband_ε2_from_800_to_2500_nm": 18}, "structure": {"cell": {"a": 11.496, "b": 4.389, "c": 12.032, "beta": 124.31}, "sites": [["Sr", "4i", 0.064, 0, 0.3484], ["Sr", "4i", 0.2075, 0, 0.1019], ["Pd", "4i", 0.2388, 0, 0.6816], ["Si", "4i", 0.3801, 0, 0.4177], ["Si", "4i", 0.5131, 0, 0.1073]], "relaxed_in": "r²SCAN", "starting_structure": "a guess, made by putting other elements into a known structure and scaling its cell"}, "ground_state": {"method": "r²SCAN", "program": "dft", "energy_above_hull_meV_per_atom": 66, "magnetic_order": "none"}, "notes_on_the_results": {"notes": ["The free electrons' plasma energy is 2.68 eV (3.3 along b, 3.1 at 62° from c and 1.1 at 28° from a). The plasmon is given for light polarised in the direction in which the crystal conducts best. That polarisation's ε₁ first rises through zero at 1.64 eV, but with an ε₂ of 12 that is too damped to count as a plasmon. The lowest zero that is sharp, or has little loss, is the plasmon at 12.56 eV.", "For light polarised in the direction in which the crystal conducts best, the ε₂ of the transitions between bands is already over 1 at 0.3 eV, the lowest energy that is looked at, so no onset is given. A clear window, in which it stays under 1 just above the plasmon, is looked for only where the plasmon lies under 5 eV.", "At 633 nm, by axis, ε is −2.2 + 11i along b, −0.98 + 11i at 50° from a and 7.5 + 11i at 16° from c. Depending on the polarisation, the reflectance runs from 38 to 49%, a contrast of 11 points.", "The absorption of a small sphere of it in water has no strong, clear peak between 0.5 and 5 eV, but rises to 67 μm² per μm³ by 5 eV. The sphere's plasmon needs ε₁ near −3.5 and a small ε₂.", "From 0.58 eV to 0.96 eV the crystal is hyperbolic: ε₁ is negative for one polarisation and positive for another, and in both larger in size than ε₂. The loss matters least at 0.76 eV, where ε is −41 + 23i at 62° from c and 13 + 4.0i at 28° from a. Its lower end is set by the negative ε₁, and just beyond it ε is −43 + 43i along b. Its upper end is set by the negative ε₁, and just beyond it ε is −17 + 17i at 59° from c.", "The remaining notes are on the crystal's structure and ground state.", "The crystal's relaxation moved far from the starting structure."]}, "run_times": {"this_property": ["r²SCAN single point with independent-particle optics (10 atoms, 240 k-points, 120-point k-mesh for the optics, 148 bands, k·p interpolation between the k-points): 32 s on 16 vCPUs (AMD EPYC)."]}}